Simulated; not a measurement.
{"formula": "C10H9Cl2HgN3", "space_group": "P-1", "property": "orbital make-up of the electronic states", "method": {"name": "r²SCAN+rVV10, with Löwdin's projections of the states", "program": "our DFT code", "known_error": "In our tests on 61 crystals, our DFT code and VASP agreed within 0.05 eV on a centre and 1 point on a share nine times in ten, but another choice of orbitals often changes a share by 10 to 60% of itself, and typically moves a centre by 0.1 eV, or by 0.3 for an early metal's d and 0.7 for a metal's p."}, "notes": ["Our DFT code projects the states on free atoms' orbitals, made orthogonal by Löwdin's method, and our own script averages over energy, so counts and shares are approximate.", "A shell's centre is the mean energy of the middle 80% of its filled states, over all its element's atoms, and its marks are the means around their 10% and 90% points. Its count includes its share of the bonds, so a formally empty shell has one too.", "Energies are from the valence-band top, and states are counted down to −12 eV, or −17 for Hg 5d. A shell may have gaps between its marks, so its centre is a mean and needn't be a level. Weight in a distant band can pull a mark far out, and the centre too.", "The shares of the highest filled and the lowest empty state are means over any states that are degenerate with them. Those within 0.3 eV can differ, since a flatter band nearby can outweigh that state.", "These states are calculated without spin–orbit coupling, which would split Hg 5d.", "The remaining notes are on the crystal's structure and ground state.", "In a crystal of molecules, the gap in r²SCAN+rVV10 was typically 35 to 45% narrower than by G₀W₀ in our tests."], "caution": "Some of these results are doubtful; see the notes after them.", "structure": {"cell": {"a": 8.195, "b": 8.3, "c": 9.362, "alpha": 110.51, "beta": 106.98, "gamma": 94.04}, "sites": [["Hg", "2i", 0.2192, 0.1972, 0.0798], ["C", "2i", 0.1256, 0.8106, 0.3761], ["C", "2i", 0.1228, 0.6767, 0.4334], ["C", "2i", 0.1588, 0.7806, 0.2341], ["C", "2i", 0.1522, 0.5179, 0.3427], ["C", "2i", 0.1887, 0.6151, 0.1489], ["C", "2i", 0.2788, 0.4695, 0.9016], ["C", "2i", 0.3288, 0.5191, 0.789], ["C", "2i", 0.3378, 0.1933, 0.7908], ["C", "2i", 0.3828, 0.3996, 0.6764], ["C", "2i", 0.3866, 0.2316, 0.6758], ["N", "2i", 0.1829, 0.4857, 0.2025], ["N", "2i", 0.2242, 0.5954, 0.0094], ["N", "2i", 0.2842, 0.3086, 0.9018], ["H", "2i", 0.1044, 0.9388, 0.4427], ["H", "2i", 0.1013, 0.6966, 0.5466], ["H", "2i", 0.1668, 0.8839, 0.1896], ["H", "2i", 0.1515, 0.4087, 0.3806], ["H", "2i", 0.2134, 0.7034, 0.982], ["H", "2i", 0.3267, 0.6512, 0.7935], ["H", "2i", 0.341, 0.0654, 0.7967], ["H", "2i", 0.4241, 0.437, 0.5906], ["H", "2i", 0.4294, 0.1342, 0.5901], ["Cl", "2i", 0.091, 0.8869, 0.8542], ["Cl", "2i", 0.4458, 0.1653, 0.3008]], "relaxed_in": "r²SCAN+rVV10", "starting_structure": "a measured one from the Crystallography Open Database"}, "values": {"filled_shells": {"Hg 5d": {"electrons_per_atom": 10.0, "centre_eV": -5.83, "lower_mark_eV": -6.5, "upper_mark_eV": -3.6}, "C 2p": {"electrons_per_atom": 2.7, "centre_eV": -5.32, "lower_mark_eV": -9.7, "upper_mark_eV": -1.6}, "N 2p": {"electrons_per_atom": 3.6, "centre_eV": -5.29, "lower_mark_eV": -10.3, "upper_mark_eV": -1.1}, "H 1s": {"electrons_per_atom": 0.7, "centre_eV": -6.34, "lower_mark_eV": -10.1, "upper_mark_eV": -3.8}, "Cl 3p": {"electrons_per_atom": 5.6, "centre_eV": -2.0, "lower_mark_eV": -4.4, "upper_mark_eV": -1.2}}, "shares_within_0.3_eV_of_the_valence_band_top_percent": {"C 2p": 61, "N 2p": 35, "Cl 3p": 2, "the rest": 1}, "shares_within_0.3_eV_of_the_conduction_band_bottom_percent": {"C 2p": 32, "N 2p": 12, "Cl 3p": 11, "H 1s": 2, "the rest": 42}, "shares_of_the_highest_filled_state_percent": {"C 2p": 60, "N 2p": 35, "Cl 3p": 4, "the rest": 1}, "shares_of_the_lowest_empty_state_percent": {"Cl 3p": 16, "C 2p": 8, "H 1s": 6, "N 2p": 6, "the rest": 64}}, "ground_state": {"method": "r²SCAN+rVV10", "program": "our DFT code", "energy_above_hull_meV_per_atom": 244, "magnetic_order": "none"}, "notes_on_the_results": {"notes": ["What a shell has below the lowest energy that is counted, as in the 2s bands of N, O and F, is left out, so its count can be short. That limit may run through a band here, so the marks and centres of N 2p and H 1s may depend on it.", "The rest of the states lies in shells that aren't named, such as most elements' outer s, or in no orbital, as between the atoms. At the conduction-band bottom it is so large that the named shells are a poor description. Most metals' empty p shells aren't projected on, so their neighbours' counts and shares take in part of that weight.", "The remaining notes are on the crystal's structure and ground state.", "The crystal's relaxation moved far from the starting structure.", "Its volume ends 7% smaller than in the measured structure from which it began. The calculation leaves out thermal and zero-point expansion."]}, "run_times": {"this_property": ["Our DFT code, r²SCAN+rVV10 single point with density of states (50 atoms, 48 k-points, 448-point k-mesh for the density of states): 3.3 min on 16 vCPUs (Intel Xeon)."]}}